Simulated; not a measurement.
{"material": "amorphous Al₂SiO₅", "defect": "C in place of Si", "method": "These results are calculated by density functional theory, in the hybrid HSE06 unless a key names another functional. The film is modelled by 6 periodic cells, with no surface, which were chosen from 8 for a low energy, a wide gap and few dangling bonds. First the learned potential PET-MAD-S 1.6 quenched them from the melt at about 70 K/ps, with springs to keep hot anions from pairing. r²SCAN then aged each by keeping whichever of over 100 local disturbances lowered it, and r²SCAN+rVV10 relaxed it to zero stress. Plain r²SCAN then relaxed its atoms once more. Each site is a random Si atom of a cell. The film only relaxes about the defect, and isn't melted or annealed with it, so an impurity that was there during growth may be bonded otherwise. Our plane-wave PAW DFT code relaxed each charge at fixed volume and spin, first in r²SCAN (500 eV) from distorted starts and from the neighbouring charges' structures, and then in HSE06 (450 eV) from the best of those, at the k-point (¼, ¼, ¼), with Γ too for the band edges. Spin–orbit coupling and zero-point motion are left out. Charged cells have Kumagai and Oba's correction, and vertical levels that of Gake et al., both in our own code, with the film's dielectric constants from perturbation theory in r²SCAN, at Γ in one to three of its cells.", "known_error": "In our tests, mostly on vacancies, H and main-group guests in oxides and nitrides, a site's thermodynamic level in HSE06 moved by 0.05 eV in VASP at the same structures (root mean square), by 0.2 in a cell four times as large, and by 0.2 with 60% more starts, which moved a mean of six sites by 0.1. Most hardly moved, and a few by 1 eV or more. Those starts moved HSE06's vertical levels by 0.4 eV, and formation energies in both HSE06 and r²SCAN by 0.2, apart from two sites in Si₃N₄. Where we compared them, HSE06's gaps of such cells lay from about 1.5 eV under measured ones (SiO₂ and AlN) to about 1 over (Nb₂O₅), so whether a level near an edge is in a real film's gap isn't settled.", "check_against_measurements": "In HSE06, eleven vertical levels in amorphous oxides were 0.9 eV from measured absorption, photoemission and detrapping energies (root mean square), which misses our bar of 0.6, though an absorption also has the attraction that these leave out. The error in a change was 1.2 eV, against 2.1 for predicting none. HSE06's thermodynamic levels in two silicate glasses failed against redox potentials in melts: under 80% of pairs were in order, and changes were worse than predicting none. A melt compensates each charge and these cells don't, and the errors follow the defect's charge, by about 1 eV for each unit.", "warnings": ["Some of these results are doubtful; see the notes after them."], "definitions": "A level is the Fermi level at which two relaxed charges are equal in energy, whatever barrier lies between them. A vertical level keeps the atoms of its first charge, and has no attraction between electron and hole. Each method's edges are its own highest filled and lowest empty levels of the same cell with nothing added. They can be tail states, and they and the film's own traps can lie on the miscoordinated atoms that a fast quench leaves. U is the level at which a charge gains an electron less that at which it loses one. It is given only at sites where every carrier is on or beside the defect, and the spin on the C changes in both steps with no bond between anions made or broken, so its mean needn't be the difference of the mean levels. A carrier counts as spread if under about half of it lies in a sphere of 15 atoms' volume. So small a cell can't hold a shallow, hydrogen-like state. A state with no unpaired electron is spin-restricted. Each method has its own state of each charge, which is the lowest that it found, except that one with a spread carrier has to be 0.7 eV lower to count, and one with a carrier trapped elsewhere 0.5 eV. Charges that weren't tried can be lower, as the film itself can trap further carriers. A bond is any contact within 0.45 Å of the covalent radii's sum that no third atom bridges at over 80°. Formation energies have the Fermi level at the method's own valence edge, and exchange atoms with graphite and Si. They leave out what the glass itself gained, where undoing the defect shows a gain. If the C held all the change, its formal valence would be the charge plus 4.", "charges_tried": ["+1", "0", "−1", "−2"], "sites": 6, "levels": [{"charges": "+1/0", "above_valence_edge_in_hse06_ev": {"mean": 0.6, "standard_deviation": 0.26, "sites": 6}, "below_conduction_edge_in_hse06_ev": {"mean": 5.14, "standard_deviation": 0.22, "sites": 6}, "above_valence_edge_by_site_in_hse06_ev": [0.64, 0.59, 0.61, 0.74, 0.9, 0.14], "above_valence_edge_where_all_carriers_are_on_or_beside_the_defect_in_hse06_ev": {"mean": 0.77, "standard_deviation": 0.18, "sites": 2}, "above_valence_edge_in_r2scan_ev": {"mean": -0.09, "standard_deviation": 0.23, "sites": 6}, "notes_on_hse06": ["At 4 of the 6 sites a carrier lies mainly on the film's atoms beyond the defect's first neighbours at charge +1, in a trap that the film has anyway or that the defect made.", "At 2 of the 6 sites the spin changes on the atoms beside the C, and hardly on the C itself."]}, {"charges": "0/−1", "above_valence_edge_in_hse06_ev": {"mean": 5.34, "standard_deviation": 0.34, "sites": 6}, "below_conduction_edge_in_hse06_ev": {"mean": 0.4, "standard_deviation": 0.29, "sites": 6}, "above_valence_edge_by_site_in_hse06_ev": [5.12, 4.98, 5.83, 5.68, 5.17, 5.26], "above_valence_edge_in_r2scan_ev": {"mean": 4.36, "standard_deviation": 0.33, "sites": 6}}, {"charges": "−1/−2", "above_valence_edge_in_hse06_ev": {"mean": 3.42, "standard_deviation": 0.69, "sites": 6}, "below_conduction_edge_in_hse06_ev": {"mean": 2.32, "standard_deviation": 0.68, "sites": 6}, "above_valence_edge_by_site_in_hse06_ev": [2.81, 4.58, 3.7, 2.77, 3.6, 3.06], "above_valence_edge_in_r2scan_ev": {"mean": 2.52, "standard_deviation": 0.71, "sites": 6}}, {"charges": "0/−2", "above_valence_edge_in_hse06_ev": {"mean": 4.38, "standard_deviation": 0.33, "sites": 6}, "below_conduction_edge_in_hse06_ev": {"mean": 1.36, "standard_deviation": 0.3, "sites": 6}, "above_valence_edge_by_site_in_hse06_ev": [3.96, 4.78, 4.76, 4.23, 4.38, 4.16], "above_valence_edge_in_r2scan_ev": {"mean": 3.44, "standard_deviation": 0.34, "sites": 6}}], "vertical_levels": [{"from_charge": "+1", "to_charge": "0", "above_valence_edge_in_hse06_ev": {"mean": 2.91, "standard_deviation": 0.01, "sites": 2}, "below_conduction_edge_in_hse06_ev": {"mean": 2.82, "standard_deviation": 0.06, "sites": 2}, "above_valence_edge_by_site_in_hse06_ev": [2.91, null, null, null, 2.91, null], "notes_on_hse06": ["At 4 of the 6 sites there is no value, as a carrier lay away from the defect, the orbital nearest the gap wasn't the defect's, the changed state wasn't found on it, or a calculation failed. The mean leaves such sites out."]}, {"from_charge": "−1", "to_charge": "0", "above_valence_edge_in_hse06_ev": {"mean": 2.16, "standard_deviation": 0.5, "sites": 6}, "below_conduction_edge_in_hse06_ev": {"mean": 3.57, "standard_deviation": 0.49, "sites": 6}, "above_valence_edge_by_site_in_hse06_ev": [1.6, 1.75, 2.8, 2.45, 1.83, 2.56]}, {"from_charge": "−1", "to_charge": "−2", "above_valence_edge_in_hse06_ev": {"mean": 7.02, "standard_deviation": 0.16, "sites": 4}, "below_conduction_edge_in_hse06_ev": {"mean": -1.28, "standard_deviation": 0.16, "sites": 4}, "above_valence_edge_by_site_in_hse06_ev": [7.05, 6.8, null, 7.2, 7.04, null], "notes_on_hse06": ["At 4 of the 6 sites it lies within the conduction band.", "At 2 of the 6 sites there is no value, as a carrier lay away from the defect, the orbital nearest the gap wasn't the defect's, the changed state wasn't found on it, or a calculation failed. The mean leaves such sites out."]}, {"from_charge": "−2", "to_charge": "−1", "above_valence_edge_in_hse06_ev": {"mean": 1.39, "standard_deviation": 0.72, "sites": 3}, "below_conduction_edge_in_hse06_ev": {"mean": 4.41, "standard_deviation": 0.75, "sites": 3}, "above_valence_edge_by_site_in_hse06_ev": [null, 2.17, 1.23, 0.77, null, null], "notes_on_hse06": ["At 3 of the 6 sites there is no value, as a carrier lay away from the defect, the orbital nearest the gap wasn't the defect's, the changed state wasn't found on it, or a calculation failed. The mean leaves such sites out."]}], "u_by_charge_in_hse06_ev": {"−1": {"mean": -1.92, "standard_deviation": 0.86, "sites": 6}}, "states_in_hse06": [{"charge": "+1", "sites_by_where_its_carriers_lie": {"some trapped elsewhere in the film": 4, "on or beside the defect": 2}, "sites_where_it_is_the_lowest_of_the_charges_tried_somewhere_in_the_gap": 6, "sites_by_unpaired_electrons": {"1": 6}, "sites_by_element_with_most_spin": {"O": 6}, "the_guests_spin_and_bonds_are_of": "the 2 of these sites with no carrier elsewhere", "spin_on_the_added_C_where_the_state_has_unpaired_electrons": {"mean": 0.0, "standard_deviation": 0.0, "sites": 2}, "bonds_of_the_added_C": {"O": {"mean_number": 3.0, "mean_length_angstrom": 1.27}}, "formation_energy_in_r2scan_ev": {"mean": 5.83, "standard_deviation": 0.51, "sites": 6}}, {"charge": "0", "sites_where_it_is_the_lowest_of_the_charges_tried_somewhere_in_the_gap": 6, "sites_by_unpaired_electrons": {"0": 6}, "bonds_of_the_added_C": {"O": {"mean_number": 3.3, "mean_length_angstrom": 1.32}}, "formation_energy_in_r2scan_ev": {"mean": 5.74, "standard_deviation": 0.5, "sites": 6}}, {"charge": "−1", "sites_by_where_its_carriers_lie": {"on or beside the defect": 6}, "sites_where_it_is_the_lowest_of_the_charges_tried_somewhere_in_the_gap": 0, "sites_by_unpaired_electrons": {"1": 6}, "sites_by_element_with_most_spin": {"C": 6}, "spin_on_the_added_C_where_the_state_has_unpaired_electrons": {"mean": 0.62, "standard_deviation": 0.06, "sites": 6}, "bonds_of_the_added_C": {"O": {"mean_number": 3.0, "mean_length_angstrom": 1.36}}, "formation_energy_in_r2scan_ev": {"mean": 10.1, "standard_deviation": 0.44, "sites": 6}}, {"charge": "−2", "sites_by_where_its_carriers_lie": {"on or beside the defect": 6}, "sites_where_it_is_the_lowest_of_the_charges_tried_somewhere_in_the_gap": 6, "sites_by_unpaired_electrons": {"0": 6}, "bonds_of_the_added_C": {"O": {"mean_number": 2.2, "mean_length_angstrom": 1.31}, "Al": {"mean_number": 0.7, "mean_length_angstrom": 2.04}, "Si": {"mean_number": 0.2, "mean_length_angstrom": 1.95}}, "formation_energy_in_r2scan_ev": {"mean": 12.62, "standard_deviation": 0.62, "sites": 6}}], "film": {"cells": 6, "atoms_in_a_cell": {"Al": 28, "O": 70, "Si": 14}, "atoms_of_all_its_cells_by_number_of_bonds_in_r2scan": {"Al": {"4": 94, "5": 68, "6": 6}, "O": {"2": 172, "3": 244, "4": 4}, "Si": {"4": 80, "5": 4}}, "density_in_r2scan_rvv10_g_per_cm3": 2.79, "static_dielectric_constant_in_r2scan": 6.5, "electronic_dielectric_constant_in_r2scan": 2.54, "gap_in_hse06_ev": 5.74, "gap_in_r2scan_ev": 4.6, "cells_found_to_trap_one_hole_stably_with_nothing_added_in_hse06": "6 of 6", "level_of_that_hole_above_valence_edge_in_hse06_ev": {"mean": 0.53, "standard_deviation": 0.25, "sites": 6}, "cells_found_to_trap_one_electron_stably_with_nothing_added_in_hse06": "3 of 6"}, "notes_on_the_results": {"warnings": ["HSE06 often shares a hole between two O in silica, as at five of our six sites of Al there, where spin resonance finds it on one."]}, "run_times": ["a batch of r²SCAN relaxations in our DFT code, 137 runs (112 atoms): 14 to 848 s each on 16 vCPUs (AMD EPYC).", "a batch of r²SCAN single points in our DFT code, 6 runs (112 atoms): 9 to 12 s each on 16 vCPUs (AMD EPYC).", "a batch of HSE06 relaxations in our DFT code, 40 runs (112 atoms): 59 to 1,579 s each on 16 vCPUs (AMD EPYC, Intel Xeon).", "a batch of HSE06 single points in our DFT code, 12 runs (112 atoms): 20 to 358 s each on 16 vCPUs (AMD EPYC)."]}